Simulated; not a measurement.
{"material": "amorphous La₆₀Ti₃₅Si₅ oxide", "nominal_atomic_percent": {"La": 22.22, "O": 62.96, "Si": 1.85, "Ti": 12.96}, "how_its_cells_were_made": "The learned potential PET-MAD-S 1.6 cooled 6 melts of about 99 atoms (starting temperature 3500 to 4200 K) at 81 to 230 K/ps, with its pressure corrected to DFT's, to 45% of their starting temperature, and then to 300 K in a few ps. VASP, in r²SCAN+rVV10 without spin, then relaxed each glass's atoms and volume at 0 K. Springs kept the hot anions from pairing. So fast a quench leaves more disorder than a real glass has, and the composition may really crystallise or unmix.", "cells": 6, "density": {"method": "The volume that VASP's r²SCAN+rVV10 gave after the learned potential's quench.", "known_error": "It was 4% from the measured density (root mean square) in 45 oxide glasses and dense films.", "g_per_cm3": 5.48}, "thermal_conductivity": {"method": "Calculated by the harmonic theory of Allen and Feldman, in r²SCAN+rVV10 without spin, by our plane-wave PAW DFT code. That relaxed each cell's atoms again at its volume, to 0.003 eV/Å, and found its force constants by perturbation theory, at 500 eV and Γ. They were interpolated to 4×4×4 wavevectors, with the long-ranged forces of the Born charges. A mode's diffusivity sums its couplings to the others by the heat flux, and we gave that sum's delta function a Gaussian's standard deviation of 0.97 to 1 meV, which is four spacings of the lower half of the modes. The modes have Bose–Einstein statistics, and the structure is frozen at every temperature. Anharmonicity, the long free paths of sound waves, any electrons' heat and a film's interfaces are left out.", "known_error": "It usually reads low, and it failed its check on films. For about 55 bulk oxide glasses at room temperature, it gave a median 0.8 of the measured value, and 0.65 to 1.1 for eight in ten. About a quarter of those were measured as diffusivities, which we multiplied by our own heat capacities. For 19 oxide and nitride films the median was 0.8 too, but that range was 0.5 to 1.6, and it predicted the changes between one laboratory's films no better than assuming none. In–Zn and In–Ga–Zn oxides read 0.45 to 0.75, and no oxide of Hf or Zr could be checked. Other temperatures are nearly unchecked, and the cold values can be much lower still, as Si₃N₄'s was at 100 K.", "numerical_tests": "In tests on three to fourteen oxide cells each, other k-points, a higher cutoff or HSE06 moved the value at 300 K by under 2%. Twice the atoms moved Al₂O₃'s by 2%, and SiO₂'s by −1 ± 8%. VASP's force constants, with our own sum, agreed within 3% in two cells.", "cautions": ["Some of these results are doubtful; see the notes after them."], "at_300_k_w_per_m_k": 0.768, "its_standard_error_over_the_cells": 0.01, "by_cell_at_300_k_w_per_m_k": {"1": 0.785, "2": 0.819, "3": 0.715, "4": 0.775, "5": 0.752, "6": 0.761}, "thermal_diffusivity_at_300_k_mm2_per_s": 0.341, "by_temperature_w_per_m_k": {"100 K": 0.408, "150 K": 0.549, "200 K": 0.649, "250 K": 0.719, "300 K": 0.768, "400 K": 0.828, "500 K": 0.861, "600 K": 0.881}, "notes_on_the_results": {"cautions": ["In cell 2, some interpolated modes away from Γ are imaginary, and are left out."]}}, "minimum_thermal_conductivity": {"method": "Cahill and Pohl's formula, for comparison, with the speeds of sound from Voigt's averages of VASP's r²SCAN+rVV10 elastic constants. For those a learned potential proposed how the ions follow a strain.", "known_error": "For about 75 oxides and nitrides, the value at 300 K was a median 1.0 times the measured one, and 0.7 to 1.6 for eight in ten. Such cells' Young's moduli average about a fifth under the measured ones, so the speeds are probably a tenth low.", "longitudinal_and_transverse_speeds_km_per_s": [4.91, 2.44], "at_300_k_w_per_m_k": 0.83, "at_high_temperature_w_per_m_k": 0.92}, "thermodynamics": {"method": "Our harmonic sums over the same r²SCAN+rVV10 modes of our DFT code, at constant volume.", "known_error": "They weren't checked against measurements. They leave out anharmonicity, expansion, the glass transition and the configurational entropy.", "heat_capacity_j_per_g_k": {"100 K": 0.189, "150 K": 0.274, "200 K": 0.335, "250 K": 0.379, "300 K": 0.411, "400 K": 0.451, "500 K": 0.474, "600 K": 0.487}, "vibrational_entropy_at_300_k_j_per_k_and_mole_of_atoms": 22.3, "zero_point_energy_mev_per_atom": 62.4}, "vibrations": {"method": "Our sums over the same harmonic r²SCAN+rVV10 modes and Allen–Feldman diffusivities of our DFT code, with the cells pooled. A participation ratio is 1 where all atoms share a mode's energy equally.", "known_error": "They weren't checked against measurements. In four cells of various glasses, VASP's wavenumbers agreed within about 5 cm⁻¹ (root mean square). So small a cell describes the lowest band poorly, and overstates a localised mode's participation ratio.", "columns": ["per cent of the modes", "their mean diffusivity in mm²/s", "per cent of the conductivity at 300 K", "their mean participation ratio at Γ", "per cent of the infrared intensity at Γ, by the Born charges of every cell"], "by_wavenumber_per_cm": {"0 to 100": [11.9, 0.558, 24.5, 0.22, 1.9], "100 to 200": [20.9, 0.349, 26.1, 0.36, 12.0], "200 to 300": [18.2, 0.263, 15.8, 0.42, 18.4], "300 to 400": [16.1, 0.295, 14.1, 0.36, 19.9], "400 to 500": [11.9, 0.316, 9.7, 0.33, 13.1], "500 to 600": [7.5, 0.308, 5.0, 0.26, 12.1], "600 to 700": [5.5, 0.297, 2.9, 0.21, 11.3], "700 to 800": [4.7, 0.244, 1.6, 0.13, 6.5], "800 to 900": [2.1, 0.053, 0.1, 0.05, 2.0], "900 to 1000": [1.1, 0.061, 0.1, 0.04, 2.2], "1000 to 1100": [0.2, 0.038, 0.0, 0.03, 0.5]}}, "dielectric_response": {"method": "Perturbation theory in r²SCAN+rVV10 by our DFT code, on a shifted 2×2×2 mesh, with the ions' part from the harmonic modes at Γ. One soft mode can dominate that part in a cell, so these are medians over every cell.", "known_error": "These weren't themselves checked against measurements. In 356 oxide cells both constants were a median 2% above those of a method in VASP, whose static constant erred by about 25% against measured oxides. That one was 1.6 to 1.8 times too high for five of nine films with much La or Zr, and only 0.4 to 0.6 of the four highest measured constants, those of Nb₂O₅, SrTa₂O₆, LaLuO₃ and a bismuth borate.", "electronic_dielectric_constant": 4.33, "static_dielectric_constant": 24.0, "mean_born_charges_e": {"La": 4.22, "O": -2.49, "Si": 3.33, "Ti": 4.33}}, "notes_on_the_results": {"remarks": ["1 of the 6 melts showed Bragg peaks at first, and ended amorphous only when cooled again, faster."]}, "run_times": ["r²SCAN+rVV10 relaxation, perturbation theory with a field and Allen–Feldman sums in our DFT code, 6 runs (97 to 100 atoms): 552 to 1,008 s each on 16 vCPUs (AMD EPYC, Intel Xeon)."]}